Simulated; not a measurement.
{"material": "amorphous Ga₇₈Zn₂₂ oxide", "family": "amorphous oxide semiconductors", "design": {"base": "Ga", "second": "Zn", "second_percent": 22, "third": null, "third_percent": 0, "fourth": null, "fourth_percent": 0}, "nominal_atomic_percent": {"Ga": 32.64, "O": 58.16, "Zn": 9.21}, "method": "One cell of this glass, which learned potentials quenched from the melt and DFT then relaxed. One cell's values scatter about the glass's. Springs kept the hot anions from pairing. So fast a quench leaves more disorder than a real glass has, and the composition may really crystallise or unmix. VASP then calculated the cells in r²SCAN+rVV10 at one k-point, without spin. A cell counts as relaxed if no force is over 0.15 eV/Å. A learned potential proposes how the ions follow a strain or a field, and directions in which it slides are pinned. That can leave one cell's modulus a fifth too high. The moduli are Voigt's averages, an upper bound. Neighbours are counted within 1.32 times the cation's usual distance to its three nearest anions, and their means are over the cations. The mean bond length averages each kind of bond's median. The formation energy is from the elements' crystals and molecules, whose runs had their own cutoff and k-meshes, with no correction. The electrons' responses are plain r²SCAN's. The spectrum is of independent electrons on a finer mesh, with the empty bands raised by HSE06's shift. Tauc's line is fitted where α is 30,000 to 200,000 per cm, and no gap is given where it ends well below the cells' lowest transitions. The index is at 633 nm, from ε∞ in a finite field, with that spectrum's dispersion.", "check_against_measurements": {"summary": "Against measurements on dense films and bulk glasses of oxides and oxynitrides, this method's mean error, and its root-mean-square error in a change, were: density 1% low and 5% (45 cases); Young's modulus 18% low and 21% (29 cases); index 1% high and 3% (34 cases); dielectric constant κ 3% low and 37% (76 cases); Tauc gap 13% low and 23% (31 cases, and 1 with no value). Over amorphous materials of all sorts, they were 1% high and 2% for 50 bond lengths, and 1% high and 13% for 53 coordination numbers. No formation energy or thermal conductivity was compared.", "properties": {"density": {"bar": "met", "least_change_taken_as_resolved": "12%"}, "Young's modulus": {"bar": "missed, with an error in a change of 21% (23% among films), against a bar of 11% and 64% for predicting no change", "least_change_taken_as_resolved": "26%"}, "refractive index": {"bar": "missed, with an error in a change of 4.1% among films, against a bar of 3.5% and 19% for predicting no change", "least_change_taken_as_resolved": "7%"}, "dielectric constant κ": {"bar": "missed, with an error in a change of 37% (45% among films), against a bar of 15% and 90% for predicting no change", "least_change_taken_as_resolved": "57%"}, "mean bond length": {"bar": "missed, with an error in a change of 2.7% among films, against a bar of 2% and 22% for predicting no change", "least_change_taken_as_resolved": "4%"}, "mean coordination number": {"bar": "missed, with an error in a change of 13% (15% among films), against a bar of 10% and 69% for predicting no change", "least_change_taken_as_resolved": "17%"}}}, "atoms_in_the_cell": {"Ga": 32, "O": 57, "Zn": 9}, "density_g_per_cm3": 5.216, "youngs_modulus_gpa": 104.246, "mean_coordination": 4.39, "mean_bond_length_angstrom": 1.907, "formation_energy_ev_per_atom": -1.927, "static_dielectric_constant": 11.696, "refractive_index": 1.9, "bulk_modulus_gpa": 112.086, "shear_modulus_gpa": 38.754, "electronic_dielectric_constant": 3.496, "hse06_gap_between_levels_at_gamma_ev": 3.381, "failures": [], "structure_from_the_learned_potential": {"cubic_cell_side_angstrom": 10.611, "positions_angstrom": {"Ga": [[9.984, 1.503, 4.701], [4.143, 5.129, 10.184], [0.004, 5.489, 0.5], [7.017, 8.653, 10.448], [2.383, 10.343, 9.685], [9.4, 6.371, 8.382], [6.733, 2.414, 2.061], [1.68, 7.239, 9.677], [6.005, 10.0, 2.906], [2.994, 9.025, 6.686], [6.725, 5.103, 3.679], [1.712, 3.485, 5.827], [1.847, 2.817, 10.456], [3.477, 5.993, 7.201], [5.354, 7.186, 1.571], [2.503, 6.601, 2.42], [4.175, 1.394, 1.393], [4.424, 2.875, 7.339], [6.535, 2.639, 9.842], [6.992, 2.658, 5.356], [6.635, 5.379, 7.435], [7.221, 8.557, 7.511], [0.889, 6.876, 5.762], [0.894, 0.92, 2.079], [8.782, 6.568, 2.389], [9.107, 5.004, 5.473], [3.883, 4.044, 3.455], [4.993, 0.115, 9.116], [0.161, 8.812, 3.646], [0.592, 4.045, 3.163], [7.31, 5.397, 0.002], [10.053, 10.057, 9.942]], "O": [[9.652, 10.49, 3.889], [0.333, 6.053, 9.284], [10.005, 6.025, 6.666], [1.443, 6.732, 0.875], [8.549, 1.858, 5.796], [8.274, 6.0, 4.173], [7.734, 3.426, 0.776], [3.898, 10.59, 0.038], [10.112, 8.348, 5.363], [6.306, 9.47, 8.918], [6.6, 7.058, 6.706], [10.176, 5.266, 2.332], [2.911, 2.891, 4.51], [4.871, 2.973, 2.328], [2.342, 1.856, 1.411], [2.086, 5.38, 6.167], [6.252, 6.995, 10.348], [1.443, 8.088, 7.175], [3.443, 10.082, 8.153], [1.395, 7.338, 3.931], [4.043, 5.958, 1.19], [7.478, 4.326, 6.131], [8.893, 6.287, 0.467], [1.119, 9.046, 9.907], [9.239, 8.314, 2.679], [4.871, 4.728, 7.373], [5.018, 5.331, 4.266], [1.394, 9.869, 2.661], [7.806, 9.957, 6.54], [0.089, 2.252, 3.093], [7.278, 0.715, 2.736], [8.856, 8.118, 8.371], [6.431, 8.796, 4.216], [5.301, 2.171, 5.797], [0.052, 4.133, 4.937], [1.459, 1.29, 9.472], [6.0, 8.941, 1.388], [5.883, 1.474, 0.544], [0.255, 3.64, 0.186], [10.161, 0.726, 0.773], [7.25, 3.332, 3.638], [3.983, 7.525, 6.316], [3.987, 7.714, 2.964], [6.83, 6.049, 2.075], [0.752, 1.751, 5.871], [7.963, 5.286, 8.731], [2.626, 2.788, 7.3], [4.377, 0.301, 2.966], [3.335, 3.565, 9.913], [5.855, 4.409, 9.907], [8.133, 1.999, 9.12], [10.128, 0.057, 8.188], [8.574, 9.464, 0.199], [2.277, 4.782, 2.842], [3.252, 6.438, 9.026], [3.085, 10.113, 5.25], [5.376, 1.816, 8.523]], "Zn": [[9.313, 2.471, 0.004], [3.839, 1.213, 4.807], [8.372, 0.914, 7.562], [8.777, 10.261, 2.009], [3.108, 9.373, 3.447], [1.065, 1.372, 7.639], [5.234, 7.4, 4.858], [8.269, 9.214, 4.781], [10.194, 9.048, 7.138]]}}, "structure_relaxed_by_dft": {"cubic_cell_side_angstrom": 10.591, "positions_angstrom": {"Ga": [[9.962, 1.501, 4.686], [4.146, 5.125, 10.147], [0.016, 5.51, 0.506], [7.012, 8.621, 10.421], [2.368, 10.33, 9.693], [9.386, 6.357, 8.381], [6.739, 2.414, 2.053], [1.675, 7.242, 9.615], [6.0, 9.975, 2.908], [2.967, 9.021, 6.688], [6.707, 5.097, 3.682], [1.689, 3.475, 5.814], [1.856, 2.828, 10.449], [3.468, 5.987, 7.175], [5.338, 7.169, 1.564], [2.501, 6.592, 2.406], [4.18, 1.398, 1.4], [4.399, 2.864, 7.339], [6.544, 2.634, 9.81], [6.962, 2.644, 5.341], [6.612, 5.355, 7.452], [7.203, 8.54, 7.493], [0.879, 6.861, 5.754], [0.899, 0.922, 2.073], [8.748, 6.564, 2.388], [9.072, 4.985, 5.474], [3.87, 4.043, 3.444], [4.984, 0.117, 9.121], [0.176, 8.796, 3.624], [0.58, 4.037, 3.147], [7.307, 5.376, 0.013], [10.026, 10.039, 9.918]], "O": [[9.658, 10.464, 3.876], [0.349, 6.019, 9.257], [9.976, 6.017, 6.657], [1.457, 6.744, 0.856], [8.524, 1.849, 5.778], [8.244, 6.011, 4.187], [7.736, 3.441, 0.768], [3.89, 10.57, 0.067], [10.117, 8.325, 5.353], [6.288, 9.446, 8.897], [6.574, 7.032, 6.698], [10.158, 5.292, 2.342], [2.892, 2.885, 4.495], [4.879, 2.978, 2.319], [2.351, 1.875, 1.429], [2.07, 5.367, 6.148], [6.229, 6.964, 10.314], [1.433, 8.053, 7.216], [3.427, 10.079, 8.152], [1.407, 7.325, 3.917], [4.043, 5.91, 1.199], [7.441, 4.307, 6.129], [8.882, 6.311, 0.454], [1.099, 9.032, 9.904], [9.2, 8.309, 2.694], [4.846, 4.713, 7.351], [4.997, 5.333, 4.267], [1.405, 9.841, 2.619], [7.821, 9.921, 6.508], [0.07, 2.251, 3.073], [7.273, 0.722, 2.755], [8.835, 8.109, 8.378], [6.426, 8.758, 4.21], [5.267, 2.159, 5.781], [0.031, 4.111, 4.928], [1.448, 1.3, 9.476], [5.998, 8.922, 1.383], [5.896, 1.465, 0.537], [0.267, 3.652, 0.222], [10.142, 0.737, 0.769], [7.257, 3.332, 3.63], [3.959, 7.526, 6.292], [3.988, 7.703, 2.946], [6.82, 6.024, 2.06], [0.742, 1.738, 5.864], [7.965, 5.25, 8.724], [2.599, 2.774, 7.295], [4.372, 0.305, 2.978], [3.354, 3.542, 9.875], [5.853, 4.397, 9.853], [8.145, 1.992, 9.096], [10.121, 0.06, 8.163], [8.552, 9.457, 0.208], [2.262, 4.776, 2.83], [3.263, 6.435, 9.003], [3.031, 10.099, 5.24], [5.382, 1.806, 8.499]], "Zn": [[9.321, 2.474, 10.59], [3.813, 1.206, 4.795], [8.373, 0.918, 7.529], [8.765, 10.261, 2.005], [3.105, 9.352, 3.437], [1.082, 1.363, 7.632], [5.237, 7.373, 4.87], [8.273, 9.151, 4.747], [10.158, 9.039, 7.116]]}}, "run_times": ["melt and quench on the learned potential PET-MAD-S 1.6 (with VASP's single points, to correct its pressure), 6 runs (98 atoms): 2,209 to 4,797 s each on 16 vCPUs (AMD EPYC, Intel Xeon).", "r²SCAN+rVV10 relaxation in VASP, 6 runs (98 atoms): 593 to 2,502 s each on 16 vCPUs (AMD EPYC, Intel Xeon).", "r²SCAN response to a field in VASP, 4 runs (98 atoms): 1,308 to 2,174 s each on 16 vCPUs (Intel Xeon).", "r²SCAN response to a field in VASP (again, by damped steps, as the Born charges had missed their sum rule) (98 atoms): 4,271 s on 16 vCPUs (AMD EPYC).", "r²SCAN+rVV10 force constants in VASP, 4 runs (98 atoms): 1,142 to 1,398 s each on 16 vCPUs (AMD EPYC, Intel Xeon).", "r²SCAN+rVV10 elastic constants in VASP, 6 runs (98 atoms): 1,783 to 3,268 s each on 16 vCPUs (AMD EPYC, Intel Xeon).", "HSE06 levels in VASP, 4 runs (98 atoms): 398 to 464 s each on 16 vCPUs (AMD EPYC, Intel Xeon).", "r²SCAN optical spectrum in VASP, 4 runs (98 atoms): 1,071 to 2,852 s each on 16 vCPUs (AMD EPYC, Intel Xeon)."]}